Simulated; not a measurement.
{"formula": "YAu3Zn9", "space_group": "C2/m", "property": "electric field gradients and quadrupole couplings", "method": {"name": "r²SCAN", "program": "dft", "known_error": "These runs use's own PAW data, which differ from the ground state's."}, "notes": ["The gradients are for atoms at rest. Vzz is the tensor's principal value of largest size. A coupling is the size of eQVzz/h, for the isotope's tabulated quadrupole moment Q (Stone, IAEA, INDC(NDS)-0833, 2021). A site's number counts its element's sites in the structure's order.", "Spin–orbit coupling is left out, which can move the gradients at and beside Au. In our tests it moved some heavy elements' by next to nothing, and Bi's in Bi₂Se₃ by over half."], "caution": "Some of these results are doubtful; see the notes after them.", "structure": {"cell": {"a": 5.419, "b": 12.537, "c": 6.789, "beta": 112.95}, "sites": [["Y", "2a", 0, 0, 0], ["Au", "2c", 0, 0, 0.5], ["Au", "4e", 0.25, 0.25, 0], ["Zn", "2d", 0, 0.5, 0.5], ["Zn", "8j", 0.0992, 0.395, 0.2157], ["Zn", "8j", 0.1881, 0.1769, 0.3593]], "relaxed_in": "r²SCAN", "starting_structure": "a calculated one from the Alexandria database"}, "values": {"sites": {"Y": {"Vzz_1e21_V_per_m2": 1.21, "asymmetry": 0.0}, "Au1": {"Vzz_1e21_V_per_m2": -9.62, "asymmetry": 0.01, "Vzz_axis": "at 46° to its shortest bond (to Zn)", "isotope": "197Au", "quadrupole_coupling_size_MHz": 127, "highest_NQR_line_MHz": 63.7}, "Au2": {"Vzz_1e21_V_per_m2": 13.0, "asymmetry": 0.42, "Vzz_axis": "at 64° to its shortest bond (to Zn)", "isotope": "197Au", "quadrupole_coupling_size_MHz": 172, "highest_NQR_line_MHz": 88.6}, "Zn1": {"Vzz_1e21_V_per_m2": 2.29, "asymmetry": 0.69, "isotope": "67Zn", "quadrupole_coupling_size_MHz": 6.77, "highest_NQR_line_MHz": 1.88}, "Zn2": {"Vzz_1e21_V_per_m2": 3.55, "asymmetry": 0.91, "isotope": "67Zn", "quadrupole_coupling_size_MHz": 10.5, "highest_NQR_line_MHz": 2.81}, "Zn3": {"Vzz_1e21_V_per_m2": 3.75, "asymmetry": 0.29, "isotope": "67Zn", "quadrupole_coupling_size_MHz": 11.1, "highest_NQR_line_MHz": 3.27}}}, "ground_state": {"method": "r²SCAN", "program": "dft", "energy_above_hull_meV_per_atom": 61, "magnetic_order": "none"}, "notes_on_the_results": {"notes": ["At Au1, a coarser mesh of k-points changes the gradient by 6%.", "By Löwdin's projections in the DFT code, Au1's d orbitals hold 9.74 electrons, and dxy + dx²−y² − (dxz + dyz)/2 − dz² is +0.01, with z along the axis of Vzz; Au2's d orbitals hold 9.74 electrons, and dxy + dx²−y² − (dxz + dyz)/2 − dz² is −0.03, with z along the axis of Vzz. These counts move charge from anions to cations, so they compare only between sites with like neighbours, and to about 0.03 electron. A positive imbalance makes Vzz more positive, but uneven p orbitals, which aren't counted, often outweigh it.", "The gradient at Au1 and Au2 is less sure than the known error says. Those of linear gold(I) were 11 to 38% too small, and those of square-planar gold(III) up to 1.9 mm/s off, most of all where the measured one is near zero.", "At Y, Zn1, Zn2 and Zn3, a coarser mesh of k-points may change the gradient by up to a quarter, or by 0.04 × 10²¹ V/m² where it is small.", "Where the asymmetry is near 1, Vzz's sign and axis say little."]}, "run_times": {"this_property": ["r²SCAN single point with electric field gradients (13 atoms, 900 k-points): 59 s on 16 vCPUs (Intel Xeon).", "r²SCAN single point with electric field gradients on a coarser k-mesh as a check (13 atoms, 432 k-points): 79 s on 4 vCPUs (Intel Xeon).", "r²SCAN single point (13 atoms, 432 k-points): 36 s on 16 vCPUs (Intel Xeon).", "Together these used 31 vCPU-minutes."]}}